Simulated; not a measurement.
{"formula": "BeGeP2", "space_group": "I-42d", "property": "infrared spectrum", "method": {"name": "r²SCAN, from the harmonic vibrations at Γ and the Born charges", "program": "dft", "known_error": "In our tests of r²SCAN on 200 measured infrared and Raman lines of 41 crystals, half of the frequencies were within 1.6% and nine in ten within 7%, soft ones worst, but no intensity was compared with a measurement."}, "notes": ["By symmetry, the optical modes are A1 + 3B1, seen in Raman spectra alone; 3B2 + 6E, seen in both Raman and infrared spectra; and 2A2, seen in neither.", "The lines are at their harmonic, transverse frequencies. Stability away from Γ wasn't calculated. Only some are described one by one, mostly the strongest. Intensities are areas, averaged over directions and for a mole of the formula as it's written. A relative one has the largest as 100. Brackets give the direction of the field that is absorbed. Only the main shares of the kinetic energy are given. A line with no motion named may still stretch bonds.", "The remaining notes are on the crystal's structure and ground state.", "The gap in r²SCAN is typically 20 to 30% too narrow, by our tests."], "values": {"infrared_active_lines": 9, "strongest_line_cm-1": 579, "its_intensity_km_per_mol": 370, "total_intensity_km_per_mol": 913, "highest_polar_longitudinal_frequency_cm-1": 616, "lines": [{"frequency_cm-1": 145, "symmetry": "E (⊥ c)", "relative_intensity": 0, "raman_active": true, "kinetic_energy": "Ge 70%, P 27%"}, {"frequency_cm-1": 212, "symmetry": "B2 (∥ c)", "relative_intensity": 12, "raman_active": true, "kinetic_energy": "P 51%, Ge 31%, Be 18%"}, {"frequency_cm-1": 231, "symmetry": "E (⊥ c)", "relative_intensity": 10, "raman_active": true, "kinetic_energy": "P 70%, Ge 16%"}, {"frequency_cm-1": 347, "symmetry": "E (⊥ c)", "relative_intensity": 13, "raman_active": true, "kinetic_energy": "P 51%, Ge 38%"}, {"frequency_cm-1": 383, "symmetry": "E (⊥ c)", "relative_intensity": 18, "raman_active": true, "kinetic_energy": "P 75%, Ge 24%"}, {"frequency_cm-1": 403, "symmetry": "B2 (∥ c)", "relative_intensity": 13, "raman_active": true, "kinetic_energy": "P 82%, Ge 18%"}, {"frequency_cm-1": 529, "symmetry": "E (⊥ c)", "relative_intensity": 18, "raman_active": true, "kinetic_energy": "Be 87%", "motion": "stretches Be–P"}, {"frequency_cm-1": 579, "symmetry": "E (⊥ c)", "relative_intensity": 100, "raman_active": true, "kinetic_energy": "Be 80%, P 20%", "motion": "stretches Be–P"}, {"frequency_cm-1": 601, "symmetry": "B2 (∥ c)", "relative_intensity": 63, "raman_active": true, "kinetic_energy": "Be 76%, P 23%", "motion": "stretches Be–P"}], "all_absorbing_lines_cm-1": [145, 212, 231, 347, 383, 403, 529, 579, 601], "their_relative_intensities": [0, 12, 10, 13, 18, 13, 18, 100, 63]}, "structure": {"cell": {"a": 5.185, "c": 10.398}, "sites": [["Be", "4a", 0, 0, 0], ["Ge", "4b", 0, 0, 0.5], ["P", "8d", 0.2245, 0.25, 0.125]], "relaxed_in": "r²SCAN", "starting_structure": "a calculated one from the Materials Project"}, "ground_state": {"method": "r²SCAN", "program": "dft", "energy_above_hull_meV_per_atom": 0, "magnetic_order": "none"}, "notes_on_the_results": {"notes": ["The Born charges, as means over directions and each element's atoms, are 0.99 for Be, 1.97 for Ge and −1.48 for P."]}, "run_times": {"this_property": ["r²SCAN DFPT Γ-point phonons, permittivity and Born charges with their ground state (8 atoms, 147 k-points, 256-point k-mesh for the field's response in a reduced basis): 1.8 min on 16 vCPUs (AMD EPYC)."]}}